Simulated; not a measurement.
{"formula": "La3Ni3Cu", "space_group": "Cmcm", "property": "optical response and colour of a metal", "method": {"name": "r²SCAN", "program": "dft", "known_error": "In our tests on 21 metals, its reflectance near 633 nm missed the measured one by 4 percentage points in the median, but by 19 to 28 in copper, TiN and AuAl₂, and in an earlier test by 38 in VN."}, "notes": ["The spectrum is that of independent particles, without local fields or spin–orbit coupling. The free electrons' damping isn't calculated, but taken as 0.1 eV. The transitions between bands are smeared by 0.1 eV, and their lifetimes, which would smooth peaks and dips, are left out.", "A reflectance is a flat surface's at normal incidence, and the colour is that of its mirror reflection in daylight. They and ε are means over polarisations. The film is free-standing and has that mean ε, and the sunlight is AM1.5G. The sphere is far smaller than the wavelength, and a value for a range is a mean over photon energy.", "r²SCAN misplaces the f levels of La, so the transitions from or to them are unreliable.", "The lowest plasmon is taken as the first energy at which ε₁ rises through zero with an ε₂ under 2, or under 5 if that zero is sharp. The strongest peak of energy loss can lie far higher. Over 8 eV ε₁ often grazes zero, so the plasmon can be many eV wide, and another zero could have counted. Its energy hasn't been tested against measurement."], "structure": {"cell": {"a": 4.32, "b": 9.862, "c": 13.426}, "sites": [["La", "4c", 0, -0.003, 0.25], ["La", "8f", 0, 0.2798, 0.1029], ["Ni", "4c", 0, 0.6982, 0.25], ["Ni", "8f", 0, 0.4344, 0.5815], ["Cu", "4a", 0, 0, 0]], "relaxed_in": "r²SCAN", "starting_structure": "a calculated one from the Alexandria database"}, "values": {"unscreened_plasma_energy_of_free_electrons_eV": 2.73, "least_unscreened_plasma_energy_over_polarisations_eV": 2.45, "polarisation_of_plasmon_and_onset": "along a", "lowest_plasmon_eV": 11.56, "interband_onset_eV": null, "reflectance_percent": {"450 nm": 58, "550 nm": 57, "633 nm": 57, "650 nm": 57}, "permittivity_at_633_nm": {"ε1": -1.2, "ε2": 23}, "interband_ε2": {"0.5 eV": 72, "0.75 eV": 54, "1 eV": 45, "1.25 eV": 35, "1.5 eV": 29, "2 eV": 23, "3 eV": 14, "5 eV": 5.9}, "plasmonic_quality_−ε1/ε2_at_633_nm": 0.05, "colour_CIELAB": {"L*": 80, "a*": 0, "b*": 0, "C*": 0}, "sunlight_absorbed_by_an_opaque_piece_percent": 39, "daylight_through_a_10_nm_film_percent": 20, "width_of_hyperbolic_range_eV": 0.0, "absorption_of_a_small_sphere_in_water_um2_per_um3": {"400 to 700 nm": 14, "700 to 1350 nm": 4.5}, "mean_interband_ε2_from_800_to_2500_nm": 44}, "ground_state": {"method": "r²SCAN", "program": "dft", "energy_above_hull_meV_per_atom": 3, "magnetic_order": "none"}, "notes_on_the_results": {"notes": ["The free electrons' plasma energy is 2.73 eV (3.1 along a, 2.6 along b and 2.5 along c). The plasmon is given for light polarised along a, where the crystal conducts best. With the transitions between bands, the lowest plasmon lies at 11.56 eV, where that polarisation's ε₁ rises through zero and ε₂, with the free electrons' part, is 1.0.", "For light polarised along a, the ε₂ of the transitions between bands is already over 1 at 0.3 eV, the lowest energy that is looked at, so no onset is given. A clear window, in which it stays under 1 just above the plasmon, is looked for only where the plasmon lies under 5 eV.", "At 633 nm, by axis, ε is −4.2 + 21i along a, 2.6 + 27i along b and −2.0 + 22i along c.", "The absorption of a small sphere of it in water has no strong, clear peak between 0.5 and 5 eV, but rises to 91 μm² per μm³ by 5 eV. The sphere's plasmon needs ε₁ near −3.5 and a small ε₂.", "From 0.52 eV to 2.24 eV, ε₁ is negative for one polarisation and positive for another. But to count as hyperbolic it has to be larger in size than ε₂ in both, and no such range is 0.05 eV wide. Within that stretch it comes nearest at 0.94 eV, where ε is −9.1 + 52i along a, −0.97 + 45i along b and 7.2 + 45i along c."]}, "run_times": {"this_property": ["r²SCAN single point with independent-particle optics (14 atoms, 240 k-points, 120-point k-mesh for the optics, 292 bands, k·p interpolation between the k-points): 5.2 min on 4 vCPUs (AMD EPYC)."]}}